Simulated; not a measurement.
{"property": "core-level binding energies and their shifts (XPS)", "surface": "hydroxylated anatase TiO₂(001), with 4.7 terminal OH per nm²", "species": "SiMe3(NMe2) ((dimethylamino)trimethylsilane), adsorbed whole. Its N is bonded to 1 Ti of the surface.", "structure_from": "r²SCAN+rVV10 in our DFT code relaxed it, after a search with a learned potential. It's the lowest structure found in which the adsorbate stays whole, but the search also met a lower product of a reaction. In that functional it lies at -0.96 eV from the clean slab and the free adsorbate.", "series": ["Core levels after adsorption of trimethylsilyl compounds, Me3SiX, on hydroxylated anatase TiO₂(001), with 4.7 terminal OH per nm², changing the group X", "Core levels after adsorption of SiMe3(NMe2) on hydroxylated crystalline oxides, changing the oxide", "Core levels after adsorption of SiMe3(NMe2) on anatase TiO₂(001), changing how the surface is ended"], "slab": "The slab was cut from the bulk crystal, with 4 trilayers, of which the lowest 2 are held. Split water has opened every third row of its Ti–O–Ti bridges, at places that were sought with the learned potential PET-MAD and ranked in r²SCAN+rVV10. Its back has the same ending, which is held too. Here its cell has 27 H, 78 O, 36 Ti, Si, 5 C and N in all, on 1.28 nm², which makes 0.78 of the added species per nm². The spacing of the opened rows is this cell's, and the slab leaves out the real clean face's reconstruction. One OH in six gives no hydrogen bond.", "definition": "A binding energy is the energy that takes one electron out of that atom's core shell, with the other electrons relaxed and the nuclei held, as in the main line of an X-ray photoelectron spectrum (XPS). It counts from the clean face's vacuum level, with the substrate's own lines held where they are on the clean face, as spectra are aligned in practice. A measured spectrum counts from the sample's Fermi level, and so lies several eV lower, so it's the distances between the lines here, the substrate's included, that compare with one. A shift is this line less the other, so that a positive one is a higher binding energy. Its initial-state part is the change in the depth of the shell's Kohn–Sham level without a hole, and its final-state part is the rest, which is negative where the hole is better screened. Satellites, multiplets and vibrations are left out.", "method": "Plane-wave PAW DFT in VASP 6.6.1, in r²SCAN, HSE06 and PBEsol, all on that one structure, with a cutoff of 450 eV, real-space projectors, Gaussian smearing of 0.05 eV, a shifted 2×2 mesh, and the Coulomb kernel cut off across the vacuum. The PAW files are H, O, Ti_sv, Si_GW, C and N_GW. Each energy is the difference of two self-consistent total energies, with and without the hole (ΔSCF). The hole is spherical and has no spin, and the rest of the core is frozen. The runs have no spin. The electron leaves the slab. Our own classical correction turns the thin slab, with a hole in every cell, into a thick solid with one hole. It treats the hole as a charge in a layered dielectric (after Komsa and Pasquarello, Phys. Rev. Lett. 110, 095505, 2013), whose permittivity is the slab's own answer to a field in r²SCAN. With a hole the bands' fillings are held, with few or no empty bands, so VASP's warnings of too few bands and of their order are expected. The energy is minimised until a step gains under 3 meV, or for at most 16 steps (twice, if those still gain over 30), in PBEsol from the ground state's orbitals, and then in each other functional from the last one's. That aims at the state which grows out of the ground state, though where the hole pulls an empty level down, electrons can drift into it. HSE06 took one point of that mesh, plus r²SCAN's change from there to the whole mesh. Charges are Bader's, from critic2, and count the hole's own. They're only a rough guide to a shift, since a hole makes its atom's basin swell, and the border between two atoms of one element moves easily. So a species' gain of Bader electrons overstates what the hole draws from the slab, most of all where its atom is bonded to the surface. A bond here is a distance within about 0.4 Å of the sum of two covalent radii.", "scale": "The calculation gives only differences, so each functional is made to match one measured line of each element, which no shift depends on: Si 2p3/2 at 107.1 eV in SiH4 gas (our estimate from the 107.3 eV that Ozaki et al., 2016 give for Si 2p, which we take for the doublet's centre); N 1s at 405.52 eV in NH3 gas (as given by Jana and Herbert, 2023); C 1s at 290.84 eV in CH4 gas (as given by Wang and Chong, 2025); Ti 2p3/2 at 453.8 eV from the Fermi level in titanium (as given by the X-Ray Data Booklet), with HSE06 made to match r²SCAN on TiCl4 gas instead; O 1s at 539.9 eV in H2O gas (as given by Ozaki et al., 2016). ", "known_errors": "Our lab check was on OH, water and small molecules on oxides, half of them on TiO₂. r²SCAN missed 14 measured shifts between two lines of one element in one sample by 0.30 eV on average, or 11% of their mean size (HSE06 by 0.31 eV and PBEsol by 0.29 eV), and by 1.1 at most, and had the right sign in 14 of the 14 of 0.2 eV or more. It missed 4 distances between lines of unlike elements by 0.34 eV on average, or 0.16% (HSE06 by 0.26 eV and PBEsol by 0.53 eV), and by 0.5 at most. That met our own marks. It had no case like this one, with such a species on this sort of substrate, so these values' errors may be larger. A transition metal's own line in a compound is less sure: r²SCAN missed 6 measured shifts of Ti, Cr, Fe and Co between gases by 0.45 eV on average, or 18% (HSE06 by 0.30 eV). The scale of Ti is set in a metallic crystal, and carries over to other materials less well. On such scales r²SCAN's binding energies of gases were off from measurements by -0.1 to +0.1 eV for Sn, -1.2 to -0.3 eV for Ti, -1.1 to -0.3 eV for Cr, +0.3 to +0.4 eV for Fe and +0.2 to +0.9 eV for Co (at most 0.3%), and no other element was tested. A distance between such a line and another element's has that error too, and shifts between like compounds should be surer. On the molecules by which we chose the PAW files, r²SCAN's shifts differed on average from those of all-electron PySCF, whose whole core relaxes, by 0.18 eV for Si (7%; 6 molecules; 0.11 eV in the final-state part alone), 0.04 eV for N (1%; 8 molecules; 0.02 eV in the final-state part alone), 0.05 eV for C (1%; 10 molecules; 0.03 eV in the final-state part alone), 0.09 eV for Ti (3%; 3 molecules; 0.10 eV in the final-state part alone) and 0.03 eV for O (2%; 8 molecules; 0.05 eV in the final-state part alone). In tests on a few insulators and semiconductors, a line moved by 0.03 eV on average and 0.16 at most with the holes twice as far apart, at the same coverage (21 holes, in PBEsol); by 0.03 eV on average and 0.10 at most with a thicker slab (9 holes, in PBEsol); by 0.01 eV on average and 0.08 at most with a finer k-mesh (15 holes, in PBEsol); by 0.03 eV on average and 0.13 at most with a cutoff of 600 eV and exact projectors (9 holes, in r²SCAN). Between our thin slabs of one compound, the distance of the substrate's own lines from each other varies by up to about 0.4 eV (0.7 in SrTiO₃). No shift of a surface species from a free molecule was checked against measurements, and such a one also has the error of the face's vacuum level. The lines are for this coverage, and include the field of the species in the other cells. In three PBEsol tests outside metals, a quarter of the coverage moved a line by 0.14 to 0.37 eV, or 14 to 27% of the species' change to the vacuum level. A line also depends on its structure: bonds 0.02 Å shorter moved one molecule's Hf 4f by 0.22 eV.", "substrate": {"about": "Its own lines are of a hole on one atom near the clean slab's middle, which is only 5 Å under its outermost atoms, moved by their initial-state shifts to the mean of that element's atoms there.", "binding_energy_eV": {"Ti 2p3/2": {"r²SCAN": 463.5, "HSE06": 463.84, "PBEsol": 463.03}, "O 1s": {"r²SCAN": 535.65, "HSE06": 535.76, "PBEsol": 535.69}}, "standard_deviation_of_those_atoms'_levels_in_r²SCAN_eV": {"Ti": 0.06, "O": 0.12}, "electronic_permittivity_in_the_slab's_middle_in_r²SCAN": 5.7, "change_of_the_vacuum_level_from_the_clean_face's_in_r²SCAN_eV": -0.68}, "lines": [{"line": "Si 2p3/2", "atom": "Si1", "which_is": "Si in SiMe3(NMe2), bonded to N and 3 C", "atoms_like_it_with_itself": 1, "bond_lengths_ang": {"N": [1.82], "C": [1.86, 1.86, 1.87]}, "height_over_the_clean_face's_outermost_heavy_atom_ang": 2.0, "binding_energy_eV": {"r²SCAN": 105.92, "HSE06": 105.97, "PBEsol": 105.86}, "shifts": [{"from": "free SiMe3(NMe2)'s Si bonded to N and 3 C", "eV": {"r²SCAN": 0.06, "HSE06": 0.09, "PBEsol": 0.0}, "initial-state_part_in_r²SCAN_eV": 1.18, "final-state_part_in_r²SCAN_eV": -1.12}], "in_r²SCAN": {"bader_charge_without_and_with_the_hole_e": [2.84, 2.05], "species'_gain_of_bader_electrons_with_the_hole": 0.13, "correction_for_the_hole's_images_already_included_eV": 2.94}}, {"line": "N 1s", "atom": "N2", "which_is": "N in SiMe3(NMe2), bonded to 2 C and Si, and to Ti of the surface", "atoms_like_it_with_itself": 1, "bond_lengths_ang": {"C": [1.48, 1.49], "Si": [1.82], "surface Ti": [2.44]}, "height_over_the_clean_face's_outermost_heavy_atom_ang": 0.9, "binding_energy_eV": {"r²SCAN": 404.12, "HSE06": 404.22, "PBEsol": 404.21}, "shifts": [{"from": "free SiMe3(NMe2)'s N bonded to 2 C and Si", "eV": {"r²SCAN": 0.38, "HSE06": 0.45, "PBEsol": 0.32}, "initial-state_part_in_r²SCAN_eV": 2.05, "final-state_part_in_r²SCAN_eV": -1.67}], "in_r²SCAN": {"bader_charge_without_and_with_the_hole_e": [-1.47, -1.31], "species'_gain_of_bader_electrons_with_the_hole": 0.19, "correction_for_the_hole's_images_already_included_eV": 2.79}}, {"line": "C 1s", "atom": "C3", "which_is": "C in SiMe3(NMe2), bonded to 3 H and N", "atoms_like_it_with_itself": 2, "bond_lengths_ang": {"H": [1.09, 1.09, 1.1], "N": [1.49]}, "height_over_the_clean_face's_outermost_heavy_atom_ang": 1.2, "binding_energy_eV": {"r²SCAN": 290.57, "HSE06": 290.63, "PBEsol": 290.49}, "shifts": [{"from": "free SiMe3(NMe2)'s C bonded to 3 H and N", "eV": {"r²SCAN": -0.59, "HSE06": -0.54, "PBEsol": -0.65}, "initial-state_part_in_r²SCAN_eV": 0.8, "final-state_part_in_r²SCAN_eV": -1.39}], "in_r²SCAN": {"bader_charge_without_and_with_the_hole_e": [0.33, -0.79], "species'_gain_of_bader_electrons_with_the_hole": 0.14, "correction_for_the_hole's_images_already_included_eV": 2.8}}, {"line": "C 1s", "atom": "C4", "which_is": "C in SiMe3(NMe2), bonded to 3 H and Si", "atoms_like_it_with_itself": 3, "bond_lengths_ang": {"H": [1.09, 1.09, 1.09], "Si": [1.86]}, "height_over_the_clean_face's_outermost_heavy_atom_ang": 1.6, "binding_energy_eV": {"r²SCAN": 289.3, "HSE06": 289.34, "PBEsol": 289.29}, "shifts": [{"from": "free SiMe3(NMe2)'s C bonded to 3 H and Si", "eV": {"r²SCAN": -0.38, "HSE06": -0.35, "PBEsol": -0.45}, "initial-state_part_in_r²SCAN_eV": 0.8, "final-state_part_in_r²SCAN_eV": -1.18}], "in_r²SCAN": {"bader_charge_without_and_with_the_hole_e": [-0.76, -1.43], "species'_gain_of_bader_electrons_with_the_hole": 0.09, "range_of_the_like_atoms'_initial-state_shifts_from_this_one_eV": [-0.09, 0.17], "correction_for_the_hole's_images_already_included_eV": 2.89}}, {"line": "Ti 2p3/2", "atom": "Ti5", "which_is": "surface Ti bonded to 5 O, and to N of the species", "atoms_like_it_with_itself": 1, "bond_lengths_ang": {"O": [1.84, 1.84, 1.9, 1.99, 2.04], "species N": [2.44]}, "height_over_the_clean_face's_outermost_heavy_atom_ang": -1.5, "binding_energy_eV": {"r²SCAN": 463.32, "HSE06": 463.6, "PBEsol": 462.88}, "shifts": [{"from": "the substrate's own line", "eV": {"r²SCAN": -0.18, "HSE06": -0.24, "PBEsol": -0.15}, "initial-state_part_in_r²SCAN_eV": -0.2, "final-state_part_in_r²SCAN_eV": 0.02}], "in_r²SCAN": {"bader_charge_without_and_with_the_hole_e": [2.31, 2.09], "correction_for_the_hole's_images_already_included_eV": 2.5}}], "agreement_of_the_functionals": {"shifts_whose_sign_they_agree_on": 4, "shifts_whose_sign_they_disagree_on": 0, "other_shifts_within_0.1_eV_of_zero_in_one_or_more": 1, "their_mean_span": "0.10 eV, or 32% of the shifts' mean size"}, "clean_face's_top_atoms'_binding_energies_in_r²SCAN_eV": ["Ti bonded to 5 O, 1.7 Å deep: 463.21"], "structure": {"about": "In Å, with z along the outward normal. The atoms with lines are numbered, and the rest of the species and the slab's nearest atoms follow.", "cell_ang": [[11.325, 0.0, 0.0], [0.0, 11.325, 0.0], [0.0, 0.0, 26.0]], "atoms": ["Si1 0.00 0.00 0.00", "N2 -1.45 0.12 -1.09", "C3 -2.19 1.36 -0.76", "C4 0.93 -1.56 -0.39", "Ti5 -0.93 0.12 -3.47", "H 1.32 -1.57 -1.41", "H 1.78 -1.64 0.29", "H 0.30 -2.45 -0.26", "C 1.04 1.52 -0.22", "H 2.00 1.39 0.29", "H 0.57 2.41 0.21", "H 1.26 1.74 -1.27", "C -0.58 -0.09 1.78", "H -1.20 0.76 2.07", "H 0.30 -0.09 2.42", "H -1.13 -1.01 1.99", "C -2.35 -1.02 -0.79", "H -2.75 -0.94 0.22", "H -1.82 -1.97 -0.89", "H -3.19 -1.03 -1.49", "H -1.54 2.23 -0.84", "H -2.60 1.31 0.25", "H -3.02 1.50 -1.45", "O -0.69 1.89 -3.05", "O -0.81 -1.67 -3.07", "O -2.76 0.14 -3.96", "O 0.99 0.08 -3.99", "O -0.90 0.15 -5.51", "O -4.71 -1.58 -3.01", "O -4.71 1.77 -2.91", "O 2.94 -1.54 -3.00", "O 2.88 1.81 -2.96", "H 2.05 -4.05 -1.45", "O -0.72 -4.24 -1.94", "O -1.29 4.58 -2.12", "H -2.25 4.59 -1.94", "Ti -4.68 0.13 -3.72", "Ti -2.72 0.12 -5.97", "Ti 0.93 0.13 -5.95", "O 2.86 -4.21 -1.97", "Ti -0.84 -3.37 -3.50", "Ti -0.85 3.55 -3.60", "Ti 2.92 -3.23 -3.55", "O 1.06 -3.56 -3.98", "Ti 2.86 0.16 -3.73", "Ti -4.63 3.46 -3.54", "O -2.75 3.50 -4.06"]}, "run_times": ["the ground state of a slab in VASP, in PBEsol and then r²SCAN, with its answer to a field (148 atoms): 1,689 s on 16 vCPUs (AMD EPYC).", "the ground state of a slab in VASP, in PBEsol and then r²SCAN and then HSE06 (148 atoms): 3,885 s on 16 vCPUs (Intel Xeon).", "a core hole of a slab in VASP, in PBEsol and then r²SCAN, 5 runs (148 atoms): 886 to 1,097 s each on 16 vCPUs (AMD EPYC).", "a core hole of a slab in VASP, in PBEsol and then r²SCAN and then HSE06, 5 runs (148 atoms): 2,661 to 4,195 s each on 16 vCPUs (AMD EPYC, Intel Xeon)."]}